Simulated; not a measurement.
{"formula": "CaCoTa2N4", "space_group": "Cmcm", "property": "altermagnetism and spin splitting", "method": {"name": "r²SCAN", "program": "dft", "known_error": "Its classing of a given order agreed with a second analysis for all 137 antiferromagnets in our tests, so it is as sure as the calculated order and structure."}, "notes": ["The values leave out spin–orbit coupling.", "The remaining notes are on the crystal's structure and ground state.", "r²SCAN can give a metal moments that are too large, or that the real one lacks, and can choose the wrong order.", "r²SCAN puts the magnetic metals Cr, Fe and Co too low in energy beside many of their compounds, so this crystal's energy above the hull may be too high."], "caution": "The crystal's structure or ground state is in some doubt; see the notes after the results.", "values": {"is_altermagnet": false, "largest_spin_moment_within_a_sphere_μB": 1.53}, "structure": {"cell": {"a": 3.11, "b": 10.601, "c": 10.805}, "sites": [["Ca", "4c", 0, 0.1085, 0.25], ["Co", "4c", 0, 0.8392, 0.25], ["Ta", "8f", 0, 0.3693, 0.0556], ["N", "4a", 0, 0, 0], ["N", "4c", 0, 0.443, 0.25], ["N", "8f", 0, 0.2705, 0.6071]], "relaxed_in": "r²SCAN", "starting_structure": "a calculated one from the Alexandria database"}, "ground_state": {"method": "r²SCAN", "program": "dft", "energy_above_hull_meV_per_atom": 126, "magnetic_order": "antiferromagnetic"}, "notes_on_the_results": {"notes": ["In the calculated order, spins are parallel out to 5.52 Å, and opposed in all of the Co–Co pairs at 5.93 Å and in none at 6.22 Å. The real crystal's pattern can be another.", "It isn't an altermagnet, since an inversion takes one spin's atoms to the other's, which makes the two spins' bands the same at every k-point. None of the orders that were searched is one.", "The remaining notes are on the crystal's structure and ground state.", "The ground state's bands, in r²SCAN, touch or overlap only slightly, and that functional can close a real gap."]}}